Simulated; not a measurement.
{"material": "amorphous Hf₀.₇Ta₀.₃O₂.₁₅ on SiGe₃", "family": "amorphous insulators on silicon, germanium and other cubic channels", "design": {"channel": "SiGe3", "host": "Hf", "guest": "Ta", "share": 0.3, "nitrogen": 0}, "what": "one periodic stack of amorphous Hf₀.₇Ta₀.₃O₂.₁₅ and SiGe₃(001), with two interfaces", "formula": "Hf28Ta12Ge64O102Si24", "method": "A stack is periodic, with two abrupt interfaces on SiGe₃(001), and has no native oxide, interlayer, hydrogen or fixed charge. The insulator has just enough extra anions to take the electrons of the faces' cut bonds. The channel is an unstrained, ordered cell of eight atoms, and not a random alloy. The insulator was melted and quenched between the faces by the learned potential PET-MAD, with every mass set to 25 u, under restraints that keep the channel whole, its back bonds free of anions, the anions apart and the film unpolarised. Then r²SCAN relaxed it for up to about eight steps at one k-point, with the channel's inner planes held, and lined up the two sides by the potentials at their atoms. The insulator's edges are medians over 6 cells of the glass alone, which PET-MAD quenched and r²SCAN relaxed. They are from PBE0 with 1/ε∞ of exact exchange, in one snapshot of PET-MAD's zero-point and 300 K vibrations. The channel's edges are HSE06's at r²SCAN's lattice, with the valence edge raised as spin–orbit coupling raises r²SCAN's. The code is our DFT code, but for the channel's lattice and spin–orbit shift and the glass's ε∞, which are VASP's.", "check_against_measurements": {"summary": "This method failed its check, against internal photoemission from one group on 12 channels and photoemission from seven groups on silicon. Between channels, a change in the insulator's conduction edge over the channel's valence edge was 0.68 eV off (root mean square), where 0.5 was allowed and predicting no change gives 0.70. A change of insulator was 0.69 eV off for electrons, against 0.64, and 0.87 for holes, against 0.92. Without silica, both were about twice as far off as predicting no change. Against internal photoemission, the conduction edges of insulators other than silica lay 0.5 eV too low on silicon, on average, and 0.5 eV too high on germanium. Barriers for holes were 0.7 eV too high on average, and Al₂O₃'s and HfO₂'s on silicon 0.9 to 2.3 eV too high. Nine of the alloy channels weren't compared, SiGe among them. The channel's gap, which the barrier for electrons subtracts, is unchecked, as are the density, the permittivity and the bonds.", "properties": {}}, "caveats": ["The potential feels no long-range field, and it sets where the ions near the interface end up, and so the interface's dipole. Melting eight pairs again in r²SCAN moved their mean barriers by up to 0.7 eV, and the standard errors leave that out.", "A stack has a gap if r²SCAN gives it over 0.3 eV at its one k-point. The others are averaged in, and the mean is unsound if they are the majority.", "By our own rule, a cell is partly crystallised if its cations' strongest Bragg peak is over half a perfect crystal's. Glassy ones have 0.15 to 0.4 of it, and some lie between.", "The hybrid's gaps of these glasses can miss those of real films by about 2 eV either way. Silica's is 9.9 eV against a measured 8.9 (Afanas'ev and Stesmans, 2000)."], "this_stack": {"electron_barrier_ev": 1.457, "hole_barrier_ev": 3.48, "r2scan_gap_at_one_k_point_ev": 1.16}, "mean_of_all_stacks": {"electron_barrier_ev": 1.61, "hole_barrier_ev": 3.33, "percent_with_a_gap": 90.0}, "partly_crystallised": false, "strongest_bragg_peak_of_the_cations": 0.227, "mean_atom_of_the_channel_faces": {"bonds_to_insulator_anions": 2.062, "bonds_to_insulator_cations": 0.0, "bonds_along_the_face": 0.0, "share_with_under_four_bonds": 0.0}, "largest_force_left_ev_angstrom": 0.097, "quench_ps": 13.8, "structure_from_learned_potential": {"lattice_angstrom": [[11.229, 0.0, 0.0], [0.0, 11.229, 0.0], [0.0, 0.0, 31.964]], "sites_fractional": [["Ge", 0.9802, 0.9657, 0.4397], ["Ge", 0.2839, 0.2705, 0.4388], ["Ge", 0.0172, 0.5259, 0.4352], ["Ge", 0.2211, 0.7363, 0.4261], ["Ge", 0.5217, 0.0161, 0.4411], ["Ge", 0.7277, 0.2374, 0.4397], ["Ge", 0.4921, 0.496, 0.439], ["Ge", 0.7586, 0.7668, 0.4384], ["Ge", 0.3786, 0.1203, 0.395], ["Ge", 0.3718, 0.6197, 0.3917], ["Ge", 0.8725, 0.1205, 0.3989], ["Ge", 0.8666, 0.626, 0.3936], ["Si", 0.1322, 0.3764, 0.3979], ["Si", 0.1108, 0.8766, 0.388], ["Si", 0.6278, 0.3787, 0.3949], ["Si", 0.6292, 0.883, 0.3945], ["Si", 0.2481, 1.0, 0.3518], ["Si", 0.2469, 0.4936, 0.3508], ["Si", 0.7514, 0.0021, 0.3518], ["Si", 0.7481, 0.498, 0.3516], ["Ge", 0.002, 0.2501, 0.3553], ["Ge", 0.9927, 0.7462, 0.3485], ["Ge", 0.5013, 0.2519, 0.3519], ["Ge", 0.5029, 0.7539, 0.3527], ["Ge", 0.1264, 0.1236, 0.3074], ["Ge", 0.3736, 0.3764, 0.3074], ["Ge", 0.1264, 0.6236, 0.3074], ["Ge", 0.3736, 0.8764, 0.3074], ["Ge", 0.6264, 0.1236, 0.3074], ["Ge", 0.8736, 0.3764, 0.3074], ["Ge", 0.6264, 0.6236, 0.3074], ["Ge", 0.8736, 0.8764, 0.3074], ["Ge", 0.0014, 0.9986, 0.2625], ["Ge", 0.2486, 0.2514, 0.2625], ["Ge", 0.0014, 0.4986, 0.2625], ["Ge", 0.2486, 0.7514, 0.2625], ["Ge", 0.5014, 0.9986, 0.2625], ["Ge", 0.7486, 0.2514, 0.2625], ["Ge", 0.5014, 0.4986, 0.2625], ["Ge", 0.7486, 0.7514, 0.2625], ["Ge", 0.3736, 0.1236, 0.2186], ["Ge", 0.3736, 0.6236, 0.2186], ["Ge", 0.8736, 0.1236, 0.2186], ["Ge", 0.8736, 0.6236, 0.2186], ["Si", 0.1264, 0.3764, 0.2186], ["Si", 0.1264, 0.8764, 0.2186], ["Si", 0.6264, 0.3764, 0.2186], ["Si", 0.6264, 0.8764, 0.2186], ["Si", 0.2486, 0.9986, 0.1757], ["Si", 0.2486, 0.4986, 0.1757], ["Si", 0.7486, 0.9986, 0.1757], ["Si", 0.7486, 0.4986, 0.1757], ["Ge", 0.0014, 0.2514, 0.1756], ["Ge", 0.0014, 0.7514, 0.1756], ["Ge", 0.5014, 0.2514, 0.1756], ["Ge", 0.5014, 0.7514, 0.1756], ["Ge", 0.1264, 0.1236, 0.1317], ["Ge", 0.3736, 0.3764, 0.1317], ["Ge", 0.1264, 0.6236, 0.1317], ["Ge", 0.3736, 0.8764, 0.1317], ["Ge", 0.6264, 0.1236, 0.1317], ["Ge", 0.8736, 0.3764, 0.1317], ["Ge", 0.6264, 0.6236, 0.1317], ["Ge", 0.8736, 0.8764, 0.1317], ["Ge", 0.9973, 0.9991, 0.0857], ["Ge", 0.25, 0.2509, 0.0881], ["Ge", 0.9965, 0.504, 0.0838], ["Ge", 0.2489, 0.7524, 0.084], ["Ge", 0.506, 0.9949, 0.0844], ["Ge", 0.7514, 0.2509, 0.085], ["Ge", 0.4974, 0.5056, 0.086], ["Ge", 0.7457, 0.7553, 0.0842], ["Ge", 0.3694, 0.1188, 0.0445], ["Ge", 0.3717, 0.626, 0.0376], ["Ge", 0.8578, 0.1069, 0.0393], ["Ge", 0.8637, 0.6276, 0.0372], ["Si", 0.1305, 0.3766, 0.0444], ["Si", 0.1259, 0.881, 0.0411], ["Si", 0.6281, 0.3854, 0.0443], ["Si", 0.6423, 0.8914, 0.036], ["Si", 0.2298, 0.0229, 0.9986], ["Si", 0.2718, 0.4665, 0.9987], ["Si", 0.7831, 0.9808, 0.9729], ["Si", 0.716, 0.5189, 0.9942], ["Ge", 0.0227, 0.2207, 0.0077], ["Ge", 0.9813, 0.7772, 0.9963], ["Ge", 0.4853, 0.2673, 0.0065], ["Ge", 0.5232, 0.7455, 0.9946], ["O", 0.3052, 0.9618, 0.9617], ["O", 0.9437, 0.6062, 0.8605], ["O", 0.2331, 0.2012, 0.6957], ["O", 0.8877, 0.3249, 0.8633], ["Hf", 0.6038, 0.6891, 0.5348], ["O", 0.6937, 0.8281, 0.5517], ["O", 0.897, 0.63, 0.7322], ["Hf", 0.8974, 0.1736, 0.6078], ["O", 0.9103, 0.9129, 0.9766], ["O", 0.5044, 0.9295, 0.7905], ["O", 0.3011, 0.8343, 0.4568], ["O", 0.0969, 0.3892, 0.8903], ["Hf", 0.0883, 0.9192, 0.6468], ["O", 0.2309, 0.6437, 0.7407], ["O", 0.2212, 0.7273, 0.5322], ["Hf", 0.3377, 0.8709, 0.515], ["Hf", 0.7403, 0.6885, 0.7477], ["O", 0.143, 0.6057, 0.5914], ["O", 0.4741, 0.8045, 0.8606], ["O", 0.606, 0.2896, 0.866], ["O", 0.2178, 0.4143, 0.6419], ["Hf", 0.7933, 0.9778, 0.6805], ["Hf", 0.8228, 0.7362, 0.8468], ["O", 0.0638, 0.0066, 0.4832], ["O", 0.1554, 0.404, 0.7318], ["O", 0.6597, 0.5393, 0.7303], ["Ta", 0.7968, 0.9995, 0.8035], ["O", 0.5622, 0.7866, 0.6243], ["Ta", 0.5796, 0.3911, 0.7187], ["Hf", 0.0358, 0.4872, 0.6233], ["O", 0.9229, 0.8792, 0.6593], ["Hf", 0.6368, 0.9351, 0.5953], ["O", 0.514, 0.0356, 0.5729], ["Ta", 0.0229, 0.449, 0.8336], ["O", 0.263, 0.6978, 0.9038], ["O", 0.2691, 0.1977, 0.4863], ["O", 0.6228, 0.6238, 0.9763], ["O", 0.6203, 0.9872, 0.6627], ["O", 0.5219, 0.2257, 0.7085], ["O", 0.4988, 0.5433, 0.4948], ["O", 0.5649, 0.3812, 0.7899], ["Hf", 0.377, 0.1434, 0.567], ["Ta", 0.3912, 0.4448, 0.5288], ["O", 0.7294, 0.2967, 0.7513], ["Hf", 0.3961, 0.1181, 0.6919], ["Ta", 0.0008, 0.5, 0.7325], ["Hf", 0.1867, 0.2255, 0.7618], ["O", 0.3339, 0.0837, 0.7505], ["O", 0.2305, 0.4617, 0.5137], ["O", 0.8017, 0.0435, 0.7423], ["O", 0.7045, 0.8872, 0.9446], ["Hf", 0.0965, 0.974, 0.8531], ["O", 0.3542, 0.1522, 0.6296], ["Hf", 0.3017, 0.5174, 0.8981], ["Hf", 0.7288, 0.4531, 0.6124], ["O", 0.8944, 0.4265, 0.7912], ["Hf", 0.1806, 0.237, 0.6347], ["O", 0.6756, 0.6937, 0.4769], ["O", 0.2072, 0.8463, 0.6097], ["O", 0.1357, 0.1255, 0.9834], ["O", 0.9503, 0.0139, 0.8163], ["O", 0.6338, 0.6959, 0.8013], ["O", 0.5377, 0.0181, 0.8988], ["O", 0.7124, 0.499, 0.849], ["O", 0.8784, 0.8547, 0.4587], ["Hf", 0.2962, 0.6994, 0.5957], ["Ta", 0.6058, 0.8623, 0.8978], ["O", 0.1248, 0.7909, 0.8278], ["O", 0.0107, 0.1877, 0.748], ["O", 0.7699, 0.0992, 0.9416], ["O", 0.3027, 0.8315, 0.7799], ["O", 0.1842, 0.0789, 0.8057], ["Ta", 0.8652, 0.2265, 0.7267], ["O", 0.2918, 0.959, 0.8576], ["Hf", 0.6452, 0.5372, 0.9035], ["O", 0.8433, 0.1581, 0.6732], ["O", 0.0026, 0.461, 0.5597], ["O", 0.224, 0.5009, 0.953], ["Ta", 0.9963, 0.2661, 0.9033], ["O", 0.1397, 0.884, 0.9067], ["Hf", 0.9182, 0.3388, 0.5206], ["O", 0.0124, 0.3083, 0.6289], ["O", 0.6426, 0.3957, 0.6634], ["O", 0.0415, 0.2717, 0.485], ["Ta", 0.4818, 0.7602, 0.7995], ["Ta", 0.4452, 0.3062, 0.8242], ["Hf", 0.7351, 0.3448, 0.8179], ["O", 0.1093, 0.3297, 0.8096], ["O", 0.0561, 0.1211, 0.8875], ["O", 0.3136, 0.6753, 0.6634], ["O", 0.3876, 0.5396, 0.5748], ["O", 0.1576, 0.8965, 0.7014], ["O", 0.4736, 0.5399, 0.9046], ["Hf", 0.3228, 0.863, 0.9103], ["Ta", 0.3547, 0.012, 0.804], ["O", 0.3773, 0.3723, 0.9888], ["O", 0.2061, 0.2237, 0.5717], ["O", 0.7151, 0.8191, 0.7065], ["O", 0.4001, 0.9311, 0.687], ["O", 0.9624, 0.1735, 0.5502], ["O", 0.7398, 0.4543, 0.949], ["Hf", 0.2947, 0.7982, 0.7148], ["O", 0.8247, 0.8122, 0.7887], ["O", 0.7782, 0.3135, 0.484], ["O", 0.7154, 0.9101, 0.8511], ["O", 0.9134, 0.3775, 0.7055], ["O", 0.4803, 0.7435, 0.7346], ["O", 0.4791, 0.9528, 0.4882], ["O", 0.658, 0.5535, 0.5688], ["O", 0.3706, 0.6316, 0.8131], ["O", 0.7898, 0.0266, 0.6104], ["O", 0.5365, 0.2267, 0.9562], ["O", 0.4277, 0.455, 0.7084], ["Hf", 0.6256, 0.1648, 0.9114], ["O", 0.0735, 0.5615, 0.6824], ["O", 0.9641, 0.2831, 0.9596], ["O", 0.9684, 0.5053, 0.4873], ["O", 0.1226, 0.6388, 0.4569], ["O", 0.3489, 0.3726, 0.8644], ["O", 0.3384, 0.3088, 0.7807], ["O", 0.4402, 0.7641, 0.5514], ["O", 0.1701, 0.5647, 0.8516], ["Hf", 0.0727, 0.7168, 0.8935], ["O", 0.0198, 0.6967, 0.9509], ["Ta", 0.2072, 0.6686, 0.8013], ["O", 0.7477, 0.1509, 0.8191], ["O", 0.268, 0.0188, 0.5394], ["Hf", 0.5487, 0.8306, 0.682], ["Hf", 0.1108, 0.5808, 0.5263], ["O", 0.4472, 0.2984, 0.5466], ["O", 0.9434, 0.8367, 0.8725], ["O", 0.3939, 0.3788, 0.4578], ["O", 0.068, 0.5647, 0.7865], ["O", 0.442, 0.138, 0.828], ["O", 0.0639, 0.0867, 0.6293], ["O", 0.6945, 0.7061, 0.8914], ["Hf", 0.123, 0.1422, 0.5178], ["O", 0.8681, 0.5372, 0.6298], ["Hf", 0.2631, 0.5073, 0.6941], ["O", 0.619, 0.134, 0.4572], ["O", 0.8003, 0.3132, 0.583], ["O", 0.485, 0.7986, 0.9412]]}, "structure_after_r2scan": {"lattice_angstrom": [[11.229, 0.0, 0.0], [0.0, 11.229, 0.0], [0.0, 0.0, 31.964]], "sites_fractional": [["Ge", 0.9798, 0.9622, 0.4404], ["Ge", 0.2831, 0.2666, 0.4405], ["Ge", 0.0187, 0.5233, 0.4366], ["Ge", 0.2192, 0.7322, 0.4276], ["Ge", 0.5242, 0.0151, 0.4416], ["Ge", 0.7262, 0.2334, 0.4409], ["Ge", 0.4893, 0.4907, 0.4395], ["Ge", 0.761, 0.766, 0.4383], ["Ge", 0.3778, 0.1181, 0.3964], ["Ge", 0.3726, 0.6194, 0.3932], ["Ge", 0.8729, 0.119, 0.4002], ["Ge", 0.8685, 0.6235, 0.3947], ["Si", 0.1334, 0.375, 0.3992], ["Si", 0.111, 0.8732, 0.3893], ["Si", 0.6284, 0.3762, 0.3963], ["Si", 0.6307, 0.8822, 0.3954], ["Si", 0.2474, 0.9985, 0.3519], ["Si", 0.2476, 0.4936, 0.3511], ["Si", 0.752, 0.0019, 0.3518], ["Si", 0.7476, 0.4969, 0.3517], ["Ge", 0.0017, 0.2495, 0.3553], ["Ge", 0.9927, 0.7455, 0.3485], ["Ge", 0.5002, 0.2509, 0.3522], ["Ge", 0.5035, 0.754, 0.3527], ["Ge", 0.1264, 0.1236, 0.3074], ["Ge", 0.3736, 0.3764, 0.3074], ["Ge", 0.1264, 0.6236, 0.3074], ["Ge", 0.3736, 0.8764, 0.3074], ["Ge", 0.6264, 0.1236, 0.3074], ["Ge", 0.8736, 0.3764, 0.3074], ["Ge", 0.6264, 0.6236, 0.3074], ["Ge", 0.8736, 0.8764, 0.3074], ["Ge", 0.0014, 0.9986, 0.2625], ["Ge", 0.2486, 0.2514, 0.2625], ["Ge", 0.0014, 0.4986, 0.2625], ["Ge", 0.2486, 0.7514, 0.2625], ["Ge", 0.5014, 0.9986, 0.2625], ["Ge", 0.7486, 0.2514, 0.2625], ["Ge", 0.5014, 0.4986, 0.2625], ["Ge", 0.7486, 0.7514, 0.2625], ["Ge", 0.3736, 0.1236, 0.2186], ["Ge", 0.3736, 0.6236, 0.2186], ["Ge", 0.8736, 0.1236, 0.2186], ["Ge", 0.8736, 0.6236, 0.2186], ["Si", 0.1264, 0.3764, 0.2186], ["Si", 0.1264, 0.8764, 0.2186], ["Si", 0.6264, 0.3764, 0.2186], ["Si", 0.6264, 0.8764, 0.2186], ["Si", 0.2486, 0.9986, 0.1757], ["Si", 0.2486, 0.4986, 0.1757], ["Si", 0.7486, 0.9986, 0.1757], ["Si", 0.7486, 0.4986, 0.1757], ["Ge", 0.0014, 0.2514, 0.1756], ["Ge", 0.0014, 0.7514, 0.1756], ["Ge", 0.5014, 0.2514, 0.1756], ["Ge", 0.5014, 0.7514, 0.1756], ["Ge", 0.1264, 0.1236, 0.1317], ["Ge", 0.3736, 0.3764, 0.1317], ["Ge", 0.1264, 0.6236, 0.1317], ["Ge", 0.3736, 0.8764, 0.1317], ["Ge", 0.6264, 0.1236, 0.1317], ["Ge", 0.8736, 0.3764, 0.1317], ["Ge", 0.6264, 0.6236, 0.1317], ["Ge", 0.8736, 0.8764, 0.1317], ["Ge", 0.998, 0.9987, 0.087], ["Ge", 0.2507, 0.2501, 0.0884], ["Ge", 0.9983, 0.5017, 0.0849], ["Ge", 0.2489, 0.7511, 0.0858], ["Ge", 0.5061, 0.9957, 0.0857], ["Ge", 0.7536, 0.2492, 0.0862], ["Ge", 0.4986, 0.5037, 0.0865], ["Ge", 0.7469, 0.7535, 0.0848], ["Ge", 0.3704, 0.1169, 0.0449], ["Ge", 0.3685, 0.6245, 0.0392], ["Ge", 0.8602, 0.1067, 0.0404], ["Ge", 0.8664, 0.6237, 0.0387], ["Si", 0.1305, 0.3755, 0.0444], ["Si", 0.1267, 0.8786, 0.0434], ["Si", 0.6312, 0.3819, 0.0451], ["Si", 0.6383, 0.8892, 0.0374], ["Si", 0.2292, 0.0182, 0.0009], ["Si", 0.2753, 0.4644, 0.0008], ["Si", 0.7772, 0.9685, 0.9804], ["Si", 0.7149, 0.5216, 0.9973], ["Ge", 0.0233, 0.2183, 0.0097], ["Ge", 0.9847, 0.7725, 0.0001], ["Ge", 0.4881, 0.2644, 0.0085], ["Ge", 0.518, 0.744, 0.9991], ["O", 0.3022, 0.956, 0.9634], ["O", 0.9516, 0.5864, 0.864], ["O", 0.2306, 0.1881, 0.6972], ["O", 0.8967, 0.3172, 0.8646], ["Hf", 0.6053, 0.6836, 0.5343], ["O", 0.6957, 0.8187, 0.5548], ["O", 0.8928, 0.6145, 0.7378], ["Hf", 0.8973, 0.1664, 0.6094], ["O", 0.9084, 0.9058, 0.983], ["O", 0.5074, 0.9251, 0.7938], ["O", 0.2909, 0.8316, 0.4602], ["O", 0.1049, 0.377, 0.893], ["Hf", 0.0917, 0.9119, 0.6496], ["O", 0.2314, 0.6353, 0.7433], ["O", 0.2221, 0.722, 0.536], ["Hf", 0.3408, 0.8679, 0.5161], ["Hf", 0.7377, 0.6809, 0.7496], ["O", 0.1449, 0.597, 0.5941], ["O", 0.4737, 0.7976, 0.8631], ["O", 0.6423, 0.3119, 0.8779], ["O", 0.2164, 0.4056, 0.6445], ["Hf", 0.7954, 0.9672, 0.6821], ["Hf", 0.8185, 0.7078, 0.8489], ["O", 0.061, 0.0019, 0.485], ["O", 0.152, 0.3924, 0.7336], ["O", 0.6574, 0.5271, 0.7351], ["Ta", 0.7915, 0.9846, 0.8071], ["O", 0.5551, 0.7813, 0.626], ["Ta", 0.579, 0.3844, 0.7185], ["Hf", 0.0348, 0.4795, 0.625], ["O", 0.9275, 0.8694, 0.6627], ["Hf", 0.636, 0.9272, 0.5968], ["O", 0.5136, 0.0292, 0.5748], ["Ta", 0.032, 0.4357, 0.8363], ["O", 0.2669, 0.6926, 0.9045], ["O", 0.2705, 0.1931, 0.4884], ["O", 0.6187, 0.625, 0.9857], ["O", 0.622, 0.9785, 0.6647], ["O", 0.5205, 0.2189, 0.7107], ["O", 0.4995, 0.5399, 0.4954], ["O", 0.5684, 0.3714, 0.7963], ["Hf", 0.3775, 0.1386, 0.568], ["Ta", 0.3919, 0.4388, 0.529], ["O", 0.7264, 0.2869, 0.7535], ["Hf", 0.3955, 0.1106, 0.6932], ["Ta", 0.9975, 0.4845, 0.735], ["Hf", 0.1829, 0.2119, 0.7627], ["O", 0.3394, 0.0842, 0.7537], ["O", 0.2287, 0.4556, 0.5177], ["O", 0.7988, 0.0316, 0.7452], ["O", 0.711, 0.8709, 0.9478], ["Hf", 0.0978, 0.9647, 0.8538], ["O", 0.356, 0.1461, 0.6313], ["Hf", 0.3121, 0.516, 0.8999], ["Hf", 0.7278, 0.4477, 0.6127], ["O", 0.9056, 0.4053, 0.7915], ["Hf", 0.1805, 0.2286, 0.6359], ["O", 0.6792, 0.6941, 0.4779], ["O", 0.2132, 0.8384, 0.6141], ["O", 0.1356, 0.1215, 0.986], ["O", 0.9446, 0.9998, 0.8206], ["O", 0.6309, 0.6872, 0.8035], ["O", 0.5507, 0.0065, 0.902], ["O", 0.7364, 0.5057, 0.8436], ["O", 0.8765, 0.8551, 0.4608], ["Hf", 0.2984, 0.6918, 0.5957], ["Ta", 0.6115, 0.8451, 0.9022], ["O", 0.1254, 0.7809, 0.8296], ["O", 0.0073, 0.1759, 0.7519], ["O", 0.7627, 0.0876, 0.9488], ["O", 0.3066, 0.8257, 0.7825], ["O", 0.1836, 0.0645, 0.8058], ["Ta", 0.8618, 0.2125, 0.7297], ["O", 0.2946, 0.9589, 0.8599], ["Hf", 0.652, 0.4998, 0.8995], ["O", 0.8465, 0.1466, 0.6759], ["O", 0.9993, 0.457, 0.562], ["O", 0.2322, 0.4992, 0.9542], ["Ta", 0.0027, 0.2549, 0.9051], ["O", 0.1402, 0.8751, 0.907], ["Hf", 0.9201, 0.3334, 0.5212], ["O", 0.0123, 0.3005, 0.631], ["O", 0.6365, 0.3948, 0.6637], ["O", 0.0429, 0.2656, 0.4865], ["Ta", 0.4809, 0.7541, 0.8031], ["Ta", 0.4351, 0.3021, 0.8222], ["Hf", 0.7444, 0.3385, 0.8194], ["O", 0.1174, 0.3137, 0.8128], ["O", 0.0627, 0.1097, 0.8892], ["O", 0.313, 0.665, 0.6666], ["O", 0.3915, 0.5332, 0.5756], ["O", 0.1613, 0.8916, 0.7043], ["O", 0.4844, 0.5327, 0.9066], ["Hf", 0.3242, 0.8586, 0.9118], ["Ta", 0.359, 0.0062, 0.806], ["O", 0.3813, 0.3709, 0.9914], ["O", 0.2071, 0.2169, 0.5736], ["O", 0.7168, 0.8072, 0.7068], ["O", 0.4017, 0.9262, 0.6911], ["O", 0.9661, 0.1697, 0.5528], ["O", 0.7436, 0.4629, 0.9516], ["Hf", 0.2962, 0.7886, 0.7169], ["O", 0.822, 0.7981, 0.7914], ["O", 0.7791, 0.3058, 0.4862], ["O", 0.7169, 0.8926, 0.854], ["O", 0.9101, 0.3633, 0.7076], ["O", 0.4822, 0.7387, 0.7371], ["O", 0.4795, 0.9488, 0.4888], ["O", 0.6624, 0.5495, 0.5689], ["O", 0.3713, 0.6235, 0.8159], ["O", 0.7912, 0.0168, 0.613], ["O", 0.5375, 0.2188, 0.9579], ["O", 0.4256, 0.4474, 0.7114], ["Hf", 0.6329, 0.1571, 0.9149], ["O", 0.0698, 0.5515, 0.6853], ["O", 0.9631, 0.2751, 0.9606], ["O", 0.9699, 0.4983, 0.4889], ["O", 0.1229, 0.6352, 0.4599], ["O", 0.3549, 0.3682, 0.8662], ["O", 0.3322, 0.3085, 0.7793], ["O", 0.4428, 0.7586, 0.5519], ["O", 0.1764, 0.5518, 0.8532], ["Hf", 0.0719, 0.7056, 0.8963], ["O", 0.0275, 0.6931, 0.9547], ["Ta", 0.2073, 0.658, 0.8036], ["O", 0.7429, 0.1381, 0.8235], ["O", 0.2685, 0.013, 0.5416], ["Hf", 0.5487, 0.8242, 0.6837], ["Hf", 0.1095, 0.5759, 0.5283], ["O", 0.4483, 0.2946, 0.5491], ["O", 0.9372, 0.8116, 0.8757], ["O", 0.3914, 0.376, 0.4609], ["O", 0.071, 0.5509, 0.7888], ["O", 0.4448, 0.1365, 0.831], ["O", 0.0648, 0.0787, 0.6321], ["O", 0.6914, 0.6845, 0.8939], ["Hf", 0.1233, 0.1354, 0.5188], ["O", 0.866, 0.5274, 0.6328], ["Hf", 0.2604, 0.4996, 0.6958], ["O", 0.6165, 0.1336, 0.4604], ["O", 0.7975, 0.3039, 0.5865], ["O", 0.4835, 0.7927, 0.9445]]}, "definitions": "The barrier for holes is the channel's valence edge less the insulator's, and that for electrons is the insulator's conduction edge less the channel's. By our own rule, the glass's valence edge passes over one filled level for every 20 anions, which in oxides usually puts it 0.2 to 0.7 eV under the highest, and with nitrogen can put it further. Its conduction edge passes over up to as many empty levels that are spread over fewer than ten atoms.", "run_times": ["r²SCAN and HSE06 on the channel's crystal in our DFT code (8 atoms): 227 s on 16 vCPUs (AMD EPYC).", "melt, quench and vibrations of the glass with PET-MAD, 6 runs (104 atoms): 1,465 to 3,469 s each on 4 vCPUs (AMD EPYC, Intel Xeon).", "r²SCAN relaxation of the glass in our DFT code, 6 runs (104 atoms): 164 to 480 s each on 16 vCPUs (AMD EPYC).", "levels of the glass in our DFT code, once with HSE06 and twice with dielectric-dependent PBE0, 6 runs (104 atoms): 425 to 805 s each on 16 vCPUs (AMD EPYC, Intel Xeon).", "melt and quench of the insulator on the channel with PET-MAD, 10 runs (230 atoms): 568 to 1,726 s each on 16 vCPUs (AMD EPYC, Intel Xeon).", "r²SCAN relaxation of the stack in our DFT code, 10 runs (230 atoms): 247 to 760 s each on 16 vCPUs (Intel Xeon)."]}